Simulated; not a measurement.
{"formula": "Pd2CuAu", "space_group": "R3m", "property": "optical response and colour of a metal", "method": {"name": "r²SCAN", "program": "dft", "known_error": "In our tests on 21 metals, its reflectance near 633 nm missed the measured one by 4 percentage points in the median, but by 19 to 28 in copper, TiN and AuAl₂, and in an earlier test by 38 in VN."}, "notes": ["The spectrum is that of independent particles, without local fields or spin–orbit coupling. The free electrons' damping isn't calculated, but taken as 0.1 eV. The transitions between bands are smeared by 0.1 eV, and their lifetimes, which would smooth peaks and dips, are left out.", "A reflectance is a flat surface's at normal incidence, and the colour is that of its mirror reflection in daylight. They and ε are means over polarisations. The film is free-standing and has that mean ε, and the sunlight is AM1.5G. The sphere is far smaller than the wavelength, and a value for a range is a mean over photon energy.", "r²SCAN puts the filled d bands of Cu and Au too high, so any transitions from them begin too low, in a true metal by some tenths of an eV.", "The lowest plasmon is taken as the first energy at which ε₁ rises through zero with an ε₂ under 2, or under 5 if that zero is sharp."], "caution": "The crystal's structure or ground state is in some doubt; see the notes after the results.", "structure": {"cell": {"a": 2.78, "c": 26.653}, "sites": [["Pd", "3a", 0, 0, 0], ["Pd", "3a", 0, 0, 0.1797], ["Cu", "3a", 0, 0, 0.5897], ["Au", "3a", 0, 0, 0.7568]], "relaxed_in": "r²SCAN", "starting_structure": "a calculated one from the Alexandria database"}, "values": {"unscreened_plasma_energy_of_free_electrons_eV": 6.06, "least_unscreened_plasma_energy_over_polarisations_eV": 5.35, "polarisation_of_plasmon_and_onset": "across c", "lowest_plasmon_eV": null, "interband_onset_eV": null, "reflectance_percent": {"450 nm": 59, "550 nm": 64, "633 nm": 66, "650 nm": 67}, "permittivity_at_633_nm": {"ε1": -11, "ε2": 19}, "interband_ε2": {"0.5 eV": 42, "0.75 eV": 36, "1 eV": 32, "1.25 eV": 30, "1.5 eV": 27, "2 eV": 18, "3 eV": 9.4, "5 eV": 5.5}, "plasmonic_quality_−ε1/ε2_at_633_nm": 0.57, "colour_CIELAB": {"L*": 84, "a*": 0, "b*": 5, "C*": 5}, "sunlight_absorbed_by_an_opaque_piece_percent": 32, "daylight_through_a_10_nm_film_percent": 25, "width_of_hyperbolic_range_eV": 0.0, "absorption_of_a_small_sphere_in_water_um2_per_um3": {"400 to 700 nm": 19, "700 to 1350 nm": 4.3}, "mean_interband_ε2_from_800_to_2500_nm": 33}, "ground_state": {"method": "r²SCAN", "program": "dft", "energy_above_hull_meV_per_atom": 56, "magnetic_order": "none"}, "notes_on_the_results": {"notes": ["The free electrons' plasma energy is 6.06 eV (6.4 across c and 5.4 along c). The plasmon is given for light polarised across c, where the crystal conducts best. That polarisation's ε₁ first rises through zero at 6.89 eV, but with an ε₂ of 3.2 that is too damped to count as a plasmon. With such a loss a zero counts only if its width is under a fifth of its energy, and this one's width is 5.31 eV. That polarisation has no plasmon up to 24 eV.", "For light polarised across c, the ε₂ of the transitions between bands is already over 1 at 0.3 eV, the lowest energy that is looked at, so no onset is given.", "The absorption of a small sphere of it in water has no strong, clear peak between 0.5 and 5 eV, but rises to 84 μm² per μm³ by 5 eV. The sphere's plasmon needs ε₁ near −3.5 and a small ε₂.", "The remaining notes are on the crystal's structure and ground state.", "Another structure of this formula, one from Alexandria in space group P4/mmm, lies 44 meV per atom below the crystal."]}, "run_times": {"this_property": ["r²SCAN single point with independent-particle optics (4 atoms, 1,024 k-points, 69 bands, k·p interpolation between the k-points): 1.7 min on 4 vCPUs (Intel Xeon)."]}}